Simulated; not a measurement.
{"film": "amorphous In–Zn oxide (In:Zn = 1:1)", "defect": "one added H", "series": "Added H atoms in amorphous In–Zn oxide (In:Zn = 1:1), from site to site", "method": "Plane-wave PAW DFT in our DFT code, at the one k-point (¼, ¼, ¼) and at the film's own fixed lattice. r²SCAN found the structures, with the middle of a smooth cutoff at 330 eV in the searches and then at 540 eV. HSE06, DD-PBE0 and HISS are single points at those structures, at 510 eV. DD-PBE0 has 1/ε∞ = 0.248 of exact exchange, by the film's calculated ε∞, and HISS is a double range-separated hybrid. An even number of electrons was relaxed without spin, and then tested for a lower magnetic state in r²SCAN, but in the hybrids only at saddles with a narrow gap. \"HSE06, relaxed\" is no single point, but has each structure converged again in HSE06. At each charge DFT relaxed starting structures about the site, and for a full shell that stayed there a learned potential proposed more. The lowest form at the site was taken, which needn't be the lowest in the cell. Where hops were searched, it then settled, step by step, into any lower minimum that it reaches with its electrons kept, either over less than 0.2 eV or, if that minimum is no hop away, by a way no higher than its lowest hop. Values are for the settled form unless they say otherwise. H was searched throughout one sphere, of radius 3.5 Å about an O, so its forms lie at different places. At +1 it's a hydroxyl. At −1 it was searched as H⁻ on metal, and separately as a hydroxyl beside two electrons that metals trap within 4.2 Å of the H, and a level takes the lower of those in each method unless it says otherwise. That second search mostly began by drawing two metals together as the O between them made way. It had no learned potential, hops or settling, so how fast its form arises is unknown, and charge 0 wasn't started from it. A formation energy has the Fermi level at the conduction edge, counts O from ½O₂ and H from ½H₂ at rest, and has Kumagai and Oba's correction for a charge's images. A level (q/q′) is the Fermi level at which those charges tie. Levels are counted from the same method's conduction edge in the perfect cell, with its atoms at rest, so a negative one is in the gap and a positive one in the band. That edge is at Γ, from a 2×2×2 mesh. Electrons that spread over more than a quarter of the atoms are the band's, and give no value. Atoms' shares and charges, lengths and harmonic wavenumbers are r²SCAN's. A free energy adds the ideal gas and three modes for each atom that comes or goes, and no other change in the film's vibrations or edges. To see whether the glass itself had relaxed, each full shell's form was undone, with any missing O put back in the best of up to 25 holes. A form one hop away wasn't, and may include such a gain. It's the end of one of the lowest few hops, and others may end lower. In, Ga and Zn count as bonded to O within 2.65, 2.35 and 2.5 Å, and to H within 2.45, 2.2 and 2.25. A bond to O is broken or made if it passes that by 0.15 Å on both sides. Coordinates are in Å from the O, the vacant site, the H or the middle of two H.", "film's_making": "The film is modelled by 7 cubic, periodic and stoichiometric cells of 162 atoms, with no surface and no hydrogen of their own. A learned potential cooled each from a melt, at 10 K/ps from 1,900 to 700 K, at no pressure. 5 more of this film's cells were dropped for beginning to crystallise. r²SCAN relaxed the cells to zero pressure, though a cube keeps a shear stress of about 1 GPa, and aged them: it put a vacancy (neutral, and +2) or a proton at each O, or a hydride beside each metal atom, relaxed, undid that and relaxed again, and kept any form that was over 0.04 eV lower with no O–O or metal–metal bond. A wider search can still find lower ones. A sputtered or ALD film isn't made so, and its structure may differ.", "known_errors": "At 34 sites r²SCAN's search was repeated with twice the effort and another seed. Of their 60 forms, 49 kept their energy within 0.05 eV. Seven came out lower, by up to 0.4 eV (about 30% of r²SCAN's gap), and four higher, by up to 0.75. Forms in five compositions were relaxed again in cells eight times as large, in r²SCAN at the lower cutoff and with no new search. Some bare vacancies then gave their electrons to the band, and fell by 0.4 to 1.5 eV (30% of r²SCAN's gap or more), so the small cell can hold forms that a film wouldn't. They were all three neutral ones whose filled level lay within 0.3 eV of the conduction edge, three of 13 from there to 0.7, and seven of nine at +1 within 0.6, but none of 13 deeper forms. With electrons kept at the defect, 39 levels moved by 0.05 eV (root mean square; 4% of that gap), and 81 formation energies by 0.06, but 20 others, in which more than five atoms move over 0.5 Å, by 0.18 (15%). At the same structures, 16 r²SCAN levels differed in VASP by 0.04 eV, and 40 formation energies by 0.07 (root mean squares; 3 and 5% of the gap). From each method's conduction edge, 29 levels lay on average 0.57 eV higher in r²SCAN than in the RPA with G₀W₀'s edge, and 0.40 higher in HSE06 (19 and 14% of G₀W₀'s gap). DD-PBE0's and HISS's differed from the RPA's by 2 and 5% of it (root mean squares), though their gaps are 17% wider. Those tests were made before the hydroxyl was searched at −1. With about twice the starts its energy stayed within 0.05 eV at 17 of 24 sites, fell at six, by up to 0.3 eV (about 25% of r²SCAN's gap), and rose at one, by 0.4. A site then also starts from the whole cell's other minima, which lowered about one in eight, by a median of 0.3 eV and up to 1.2. Others may be missed by as much. In cells eight times as large, 20 forms with two electrons trapped beside one H were relaxed again too. Five of the nine whose filled level lay over r²SCAN's conduction edge or within 0.3 eV of it gave them to the band, but none of 11 deeper ones. With their electrons kept, their levels moved by 0.05 eV (root mean square; 3% of r²SCAN's gap). With the hydroxyl, 13 r²SCAN levels differed in VASP by 0.02 eV (2% of the gap), and 11 lay on average 0.57 eV over the RPA's, HSE06's 0.36 over, DD-PBE0's 0.04 under and HISS's 0.06 over (19, 12, 1 and 2% of G₀W₀'s gap). The correction for images puts its whole charge at the H, which by a model of two point charges lowers its level by about 0.02 eV.", "lab_check": "We found no measured thermodynamic level or formation energy of this defect in an amorphous film, so those and their trends with composition are unchecked. r²SCAN and HSE06 make H a shallow donor in crystalline ZnO, In₂O₃ and β-Ga₂O₃, as H or muonium is observed to be, while DD-PBE0 and HISS put its (+1/−1) level 0.3 eV under β-Ga₂O₃'s conduction edge. In dense amorphous InGaZnO₄ each method makes the lowest H⁺ stabler than the lowest H⁻ up to the conduction edge, in all eight cells, and in HSE06 no neutral atom was stable at any of 58 sites, as measured carriers and muons imply. A hydroxyl beside two trapped electrons, which was searched after that check, is stabler than the cell's lowest H⁺ at the edge in one of them in DD-PBE0 and HISS, and in none in r²SCAN or HSE06. With no bar set, H⁻'s filled level there (at the 50 or so sites where it stood out from the valence band) was on average 27% shallower in HSE06 than a measured state that grows with H but may be OH's, and 3 to 6% deeper in HISS and DD-PBE0. Five of hydrogen's harmonic wavenumbers in crystalline ZnO and In₂O₃ were 5.3% from measured ones in r²SCAN (root mean square, with the stretches' anharmonicity taken out), which just misses our bar of 5%. HSE06's gap of amorphous InGaZnO₄ is 21% under measured ones, and DD-PBE0's and HISS's are 8 to 9% over.", "cell": {"atoms": "In36 Zn36 O90", "side_Å": 12.79, "film's_density_g/cm³": 6.32}, "site": "cell 5, site 127, an O that was chosen at random, apart from its cell's others", "cell's_gap_eV": {"r²SCAN": 0.99, "HSE06": 2.07, "DD-PBE0": 2.74, "HISS": 2.95, "HSE06, relaxed": 2.12}, "calculated_static_permittivity_in_the_correction": 14.6, "charges": [{"charge": "+1", "starting_structures": "48, of which 7 went to another place or bonding", "hydrogen_is": "a hydroxyl", "hydrogen": [{"nearest_O_Å": 1.002, "next_O_Å": 1.71, "between_those_O_Å": 2.71, "nearest_O's_metals": "Zn at 1.90 Å (4 O), Zn at 2.03 Å (4 O), In at 2.35 Å (5 O)", "Bader_charge_e": 0.63}], "from_the_chosen_site_Å": 1.31, "film's_change": {"furthest_move": "In by 0.55 Å", "move_over_0.5_Å": "1 In and 1 Zn", "bonds_broken": "1 In–O and 1 Zn–O", "bonds_made": "1 In–O and 1 Zn–O"}, "atoms_within_3.5_Å_xyz": "H 0.00 0.00 0.00; O 0.78 0.44 -0.45; O -1.27 -0.74 0.88; Zn 0.34 1.90 -1.58; Zn 1.60 -0.99 -1.64; O 0.65 -2.48 -0.71; O 1.70 -0.85 1.93; In 2.06 1.12 1.41; In -0.20 -1.05 2.75; In -1.38 -2.68 0.03; In -3.06 0.47 0.70; O 0.94 2.80 1.69; In 2.10 -2.56 0.88", "H's_wavenumbers_cm⁻¹": [2983, 1118, 1099], "formation_energy_eV": {"r²SCAN": -1.61, "HSE06": -1.52, "DD-PBE0": -1.22, "HISS": -1.15, "HSE06, relaxed": -1.46}, "of_which_the_images'_correction_in_r²SCAN_eV": 0.09}, {"charge": "0", "searched_without": "any start from the hydroxyl beside trapped electrons, which with one electron may be a form too, and the lowest", "starting_structures": "2, of which 1 trapped their charge elsewhere in the film and 1 gave electrons to the conduction band", "no_form": "r²SCAN found none here, and the hybrids weren't tried."}, {"charge": "−1", "searched_as": "H⁻ on metal", "starting_structures": "45, of which 1 went to another place or bonding and 8 gave electrons to the conduction band", "hydrogen_is": "H on metal", "hydrogen": [{"nearest_O_Å": 2.779, "its_metals": "Zn at 1.73 Å (3 O), In at 1.92 Å (5 O)", "Bader_charge_e": -0.45}], "from_the_chosen_site_Å": 3.53, "film's_change": {"furthest_move": "Zn by 1.02 Å", "move_over_0.5_Å": "1 Zn, 3 O and 2 In", "bonds_broken": "2 In–O and 2 Zn–O", "bonds_made": "2 In–O and 1 Zn–O"}, "atoms_within_3.5_Å_xyz": "H 0.00 0.00 0.00; Zn 1.18 0.84 -0.95; In -1.92 0.02 0.08; O 2.72 -0.27 -0.48; O -1.86 1.89 -0.87; Zn 2.47 0.01 1.46; O -1.87 -1.92 -1.05; O 1.18 2.66 -0.35; O -2.17 -1.38 1.73; O 0.77 0.95 -2.88; O 1.44 -1.55 2.31; Zn -0.30 -3.08 -1.20; Zn 1.16 2.78 1.64; O 1.85 1.38 2.62", "H's_wavenumbers_cm⁻¹": [1421, 869, 532], "formation_energy_eV": {"r²SCAN": 0.79, "HSE06": 0.67, "DD-PBE0": 0.36, "HISS": 0.31, "HSE06, relaxed": 0.58}, "of_which_the_images'_correction_in_r²SCAN_eV": 0.04}, {"charge": "−1", "searched_as": "a hydroxyl beside two trapped electrons", "starting_structures": "99, of which 49 gave electrons to the conduction band, 11 went to another place or bonding and 1 trapped their charge elsewhere in the film", "hydrogen_is": "a hydroxyl", "hydrogen": [{"nearest_O_Å": 0.978, "next_O_Å": 1.98, "between_those_O_Å": 2.92, "nearest_O's_metals": "In at 2.16 Å (6 O), In at 2.22 Å (5 O)", "Bader_charge_e": 0.6}], "trapped_electrons": {"of_the_highest_filled_level": "In with 4 O has 18% (and gains 0.65 e), Zn with 3 O has 16% (and gains 0.36 e)", "closest_of_those_metals": "In–Zn at 2.51 Å, against 2.92 in the perfect film"}, "from_the_chosen_site_Å": 2.25, "film's_change": {"furthest_move": "O by 2.14 Å", "move_over_0.5_Å": "8 O, 1 Zn and 2 In", "bonds_broken": "6 In–O and 4 Zn–O", "bonds_made": "5 In–O and 3 Zn–O"}, "atoms_within_3.5_Å_xyz": "H 0.00 0.00 0.00; O -0.45 -0.74 -0.45; O 1.46 1.13 0.73; Zn 2.48 0.09 -0.49; O -0.88 -0.16 2.40; In -1.20 -1.89 1.30; In -2.27 -0.27 -1.53; Zn 0.89 2.63 -0.23; O -3.00 1.21 0.16; O -2.98 -1.71 0.10; O 2.51 -0.27 -2.34; In 2.44 -1.64 1.88", "H's_wavenumbers_cm⁻¹": [3491, 949, 793], "trapped_electrons'_Kohn–Sham_level_eV": {"r²SCAN": -0.08, "HSE06": -0.63, "DD-PBE0": -1.26, "HISS": -1.12, "HSE06, relaxed": -0.75}, "formation_energy_eV": {"r²SCAN": 0.53, "HSE06": 0.31, "DD-PBE0": 0.02, "HISS": 0.09, "HSE06, relaxed": 0.27}, "of_which_the_images'_correction_in_r²SCAN_eV": 0.02, "relaxed_at_+1,_in_r²SCAN_at_the_lower_cutoff": {"over_the_form_given_at_+1_eV": 1.54, "film's_furthest_atom_from_its_first_place_Å": 2.14}}], "level_(+1/−1)_from_the_conduction_edge_eV": {"r²SCAN": 1.07, "HSE06": 0.91, "DD-PBE0": 0.62, "HISS": 0.62, "HSE06, relaxed": 0.86}, "that_level_with_each_form_at_−1_eV": {"searched as H⁻ on metal": {"r²SCAN": 1.2, "HSE06": 1.09, "DD-PBE0": 0.79, "HISS": 0.73, "HSE06, relaxed": 1.02}, "searched as a hydroxyl beside two trapped electrons": {"r²SCAN": 1.07, "HSE06": 0.91, "DD-PBE0": 0.62, "HISS": 0.62, "HSE06, relaxed": 0.86}}, "stable_charge_at_the_conduction_edge,_before_any_hop": {"r²SCAN": "+1", "HSE06": "+1", "DD-PBE0": "+1", "HISS": "+1", "HSE06, relaxed": "+1"}, "those_methods_agree_on_it": true, "notes": ["In the first form at −1, it settled outside the places or the bonding that were searched, and the values are for where it went.", "In the first form at −1, the film doesn't go back once the defect is undone, but in r²SCAN stays 0.13 eV over where it began.", "In the second form at −1, in r²SCAN, the highest filled level lies over the conduction edge or within 0.3 eV of it, so in a larger cell the band may take its electrons.", "In the second form at −1, the film doesn't go back once the defect is undone, but in r²SCAN stays 1.84 eV over where it began."], "note_on_the_runs": "A run of rough relaxations has up to four, with the time of all and the steps of the longest.", "run_times": ["rough r²SCAN relaxations of a search, in our DFT code, 30 runs (162 to 163 atoms): 44 to 445 s each on 8 vCPUs (AMD EPYC, Intel Xeon).", "relaxations with a learned potential, and not DFT, 2 runs (163 atoms): 6 to 7 s each on one shared H100.", "r²SCAN relaxation and single point, in our DFT code, 5 runs (162 to 163 atoms): 170 to 554 s each on 8 vCPUs (AMD EPYC, Intel Xeon).", "single points in HSE06, DD-PBE0, HISS, with the search for lower states, in our DFT code, 2 runs (162 to 163 atoms): 38 to 50 s each on one H200.", "HSE06 relaxation and single point, in our DFT code, 2 runs (162 to 163 atoms): 20 to 26 s each on one H200.", "r²SCAN force constants by finite differences, in our DFT code, 3 runs (163 atoms): 344 to 742 s each on 8 vCPUs (AMD EPYC, Intel Xeon).", "single points in HSE06, DD-PBE0, HISS, with the search for lower states, in our DFT code, 2 runs (163 atoms): 39 to 42 s each on one H100.", "HSE06 relaxation and single point, in our DFT code, 2 runs (163 atoms): 32 to 40 s each on one H100.", "rough r²SCAN relaxations of a search, in our DFT code, 28 runs (162 to 163 atoms): 176 to 2,425 s each on 4 vCPUs (AMD EPYC, Intel Xeon).", "the molecule H₂ in each method, in our DFT code (2 atoms): 56 s on one H200.", "r²SCAN relaxation and single point, in our DFT code (162 atoms): 14 s on one H200.", "single points in r²SCAN, HSE06, DD-PBE0, HISS, with the search for lower states, in our DFT code (162 atoms): 119 s on one H200.", "single points in HSE06, with the search for lower states, in our DFT code (162 atoms): 34 s on one H200."]}